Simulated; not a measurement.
{"formula": "Nb3SCl7", "space_group": "P3m1", "property": "relaxed structure and formation energy", "method": {"name": "r²SCAN+rVV10", "program": "dft", "known_error": "On layered crystals in our tests, it missed measured formation enthalpies by 0.08 eV per atom and volumes by 1.9% on average. Its competing phases and elements may have used any of our builds. Put on one zero, their energies agreed within 0.13 meV per atom in nine of ten, but about one magnetic run in fifty ended in another state."}, "notes": ["A learned potential took the relaxation's first steps, and DFT finished it. No distortion of lower symmetry was looked for, except any that an order of spins or orbitals brings, so the crystal may be unstable against one.", "The hull is built from a list of measured and predicted phases of these elements, in the same method. Most of those were relaxed by a learned potential and then loosely by DFT, which in a few left the potential's cell as it was.", "In our tests the cohesive energies of 22 transition metals missed by 0.4 eV per atom on average, and a compound carries its elements' errors in proportion.", "A label such as Cl1 counts that element's sites, in the structure's order.", "The formation energy is relative to bcc Nb, orthorhombic S₈ and Cl₂ molecules."], "caution": "Some of these results are doubtful; see the notes after them.", "structure": {"cell": {"a": 6.803, "c": 6.062}, "sites": [["Nb", "3d", 0.1387, 0.8613, 0], ["S", "1a", 0, 0, 0.2866], ["Cl", "1b", "1/3", "2/3", 0.7767], ["Cl", "3d", 0.5006, 0.4994, 0.2219], ["Cl", "3d", 0.8314, 0.1686, 0.742]], "relaxed_in": "r²SCAN+rVV10", "before_relaxation": {"source": "a calculated one, made by putting other elements into a structure from the Materials Project or the Crystallography Open Database and relaxing it with the learned potential PET-OMat", "space_group": "P3m1", "cell": {"a": 6.906, "c": 6.876}, "sites": [["Nb", "3d", 0.1384, 0.8616, 0], ["S", "1a", 0, 0, 0.2539], ["Cl", "1b", "1/3", "2/3", 0.8042], ["Cl", "3d", 0.4993, 0.5007, 0.1943], ["Cl", "3d", 0.8357, 0.1643, 0.7662]]}}, "values": {"formation_energy_eV_per_atom": -1.661, "energy_above_hull_meV_per_atom": 0, "cohesive_energy_eV_per_atom": 4.62, "band_gap_eV": 1.03, "gap_is_direct": true, "least_direct_gap_eV": 1.03, "density_g_per_cm3": 3.82, "volume_Å3_per_atom": 22.09, "magnetic_order": "none", "dimensions_of_bonding": 2, "is_polar": true, "nearest_neighbours_Å": {"Nb–S": 2.39, "Nb–Cl": 2.41}, "neighbours": {"Nb": "1 S at 2.39 Å, 5 Cl (2 at 2.41, 2 at 2.54 and 1 at 2.66 Å) and 2 Nb at 2.83 Å [NbSCl₅ octahedron, uneven bonds, angles 80 to 107°]", "S": "3 Nb at 2.39 Å", "Cl1": "3 Nb at 2.66 Å", "Cl2": "2 Nb at 2.54 Å (103° apart)", "Cl3": "2 Nb at 2.41 Å (72° apart)"}, "lowest_mixture_of_other_formulas": [{"formula": "Nb3Cl8", "space_group": "P-3m1", "share_of_atoms": 0.65, "formation_energy_eV_per_atom": -1.655, "structure_is_from": "the Materials Project"}, {"formula": "NbCl4", "space_group": "C2/m", "share_of_atoms": 0.204, "formation_energy_eV_per_atom": -1.619, "structure_is_from": "the Materials Project"}, {"formula": "Nb3S5", "space_group": "P1", "share_of_atoms": 0.145, "formation_energy_eV_per_atom": -1.335, "structure_is_from": "the Materials Project"}], "energy_above_that_mixture_meV_per_atom": -60}, "notes_on_the_results": {"notes": ["Through its 1 S and 5 Cl, Nb shares edges with 4 Nb.", "The strongest bonds, judged by their lengths, form layers, and the shortest contact between those is S–Cl at 3.40 Å.", "Another structure of this formula, one built by analogy with a form of Nb₃TeCl₇, in space group P-3m1, lies 3 meV per atom above the crystal, which counts as a tie, and has nearly the same volume.", "No lower state came from starting with parallel or opposed spins.", "The band gap is direct, at M.", "At its size, the gap in r²SCAN+rVV10 is typically 20 to 40% too narrow, by our tests, and can be under half the real one."]}, "run_times": {"relaxation_and_ground_state": ["r²SCAN+rVV10 single point, 3 runs (11 atoms): from 11 s (36 k-points, spin-polarised, light settings) to 28 s (48 k-points, spin-polarised) on 4 vCPUs (Intel Xeon), summing to 51 s.", "r²SCAN+rVV10 relaxation, 2 runs (11 atoms): 32 s (5×5×5 k-mesh, 8 steps) and 45 s (180 k-points, 2 steps) on 4 vCPUs.", "r²SCAN+rVV10 relaxation (11 atoms, 5×5×5 k-mesh, 2 steps): 6 s on 16 vCPUs (Intel Xeon 6975P-C).", "r²SCAN+rVV10 single point with band energies, 2 runs (11 atoms, 48 k-points): 11 s (bands at 7 k-points) and 24 s (bands at 52 k-points) on 4 vCPUs (Intel Xeon 6975P-C).", "Together these used 12 vCPU-minutes."]}}